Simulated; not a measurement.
{"formula": "Ta8Co", "space_group": "I4/mmm", "property": "optical response and colour of a metal", "method": {"name": "r²SCAN", "program": "dft", "known_error": "In our tests on 21 metals, its reflectance near 633 nm missed the measured one by 4 percentage points in the median, but by 19 to 28 in copper, TiN and AuAl₂, and in an earlier test by 38 in VN."}, "notes": ["The spectrum is that of independent particles, without local fields or spin–orbit coupling. The free electrons' damping isn't calculated, but taken as 0.1 eV. The transitions between bands are smeared by 0.1 eV, and their lifetimes, which would smooth peaks and dips, are left out.", "A reflectance is a flat surface's at normal incidence, and the colour is that of its mirror reflection in daylight. They and ε are means over polarisations. The film is free-standing and has that mean ε, and the sunlight is AM1.5G. The sphere is far smaller than the wavelength, and a value for a range is a mean over photon energy.", "These are the figures of the magnetic order that is given, and can change much with that order. The plasma energy and colour can be far off if the moments are false.", "The lowest plasmon is taken as the first energy at which ε₁ rises through zero with an ε₂ under 2, or under 5 if that zero is sharp. The strongest peak of energy loss can lie far higher. Over 8 eV ε₁ often grazes zero, so the plasmon can be many eV wide, and another zero could have counted. Its energy hasn't been tested against measurement.", "The remaining notes are on the crystal's structure and ground state.", "r²SCAN puts the magnetic metals Cr, Fe and Co too low in energy beside many of their compounds, so one that has been made can seem unstable, most of all where that element is among its competing phases.", "r²SCAN can give a metal moments that are too large, or that the real one lacks, and can choose the wrong order."], "caution": "The crystal's structure or ground state is in some doubt; see the notes after the results.", "structure": {"cell": {"a": 9.652, "c": 3.332}, "sites": [["Ta", "8h", 0.338, 0.338, 0], ["Ta", "8i", 0.3314, 0, 0], ["Co", "2a", 0, 0, 0]], "relaxed_in": "r²SCAN", "starting_structure": "a calculated one from the Alexandria database"}, "values": {"unscreened_plasma_energy_of_free_electrons_eV": 5.03, "least_unscreened_plasma_energy_over_polarisations_eV": 4.35, "polarisation_of_plasmon_and_onset": "along c", "lowest_plasmon_eV": 21.79, "interband_onset_eV": null, "reflectance_percent": {"450 nm": 54, "550 nm": 58, "633 nm": 61, "650 nm": 61}, "permittivity_at_633_nm": {"ε1": -5.3, "ε2": 24}, "interband_ε2": {"0.5 eV": 128, "0.75 eV": 66, "1 eV": 41, "1.25 eV": 29, "1.5 eV": 24, "2 eV": 23, "3 eV": 16, "5 eV": 13}, "plasmonic_quality_−ε1/ε2_at_633_nm": 0.22, "colour_CIELAB": {"L*": 81, "a*": 2, "b*": 4, "C*": 4}, "sunlight_absorbed_by_an_opaque_piece_percent": 35, "daylight_through_a_10_nm_film_percent": 21, "width_of_hyperbolic_range_eV": 0.0, "absorption_of_a_small_sphere_in_water_um2_per_um3": {"400 to 700 nm": 14, "700 to 1350 nm": 4.4}, "mean_interband_ε2_from_800_to_2500_nm": 50}, "ground_state": {"method": "r²SCAN", "program": "dft", "energy_above_hull_meV_per_atom": 53, "magnetic_order": "ferrimagnetic", "kind_of_order_is_decided_in_this_method": false}, "notes_on_the_results": {"notes": ["The free electrons' plasma energy is 5.03 eV (4.3 across c and 6.2 along c). The plasmon is given for light polarised along c, where the crystal conducts best. That polarisation's ε₁ first rises through zero at 2.48 eV, but with an ε₂ of 17 that is too damped to count as a plasmon. The lowest zero that is sharp, or has little loss, is the plasmon at 21.79 eV.", "Up to 8 eV, the mean ε₂ of the transitions between bands has a local peak of 16 at 5.6 eV. For light polarised along c, the ε₂ of the transitions between bands is already over 1 at 0.3 eV, the lowest energy that is looked at, so no onset is given. A clear window, in which it stays under 1 just above the plasmon, is looked for only where the plasmon lies under 5 eV.", "The absorption of a small sphere of it in water has no strong, clear peak between 0.5 and 5 eV, but rises to 33 μm² per μm³ by 5 eV. The sphere's plasmon needs ε₁ near −3.5 and a small ε₂.", "From 2.49 eV to 2.66 eV, ε₁ is negative for one polarisation and positive for another, and that is the widest of several such stretches. But to count as hyperbolic it has to be larger in size than ε₂ in both, and no such range is 0.05 eV wide. Within that stretch it comes nearest at 2.56 eV, where ε is −3.0 + 18i across c and 0.73 + 18i along c.", "The remaining notes are on the crystal's structure and ground state.", "The magnetic order is undecided, since the lowest states are too close to rank with confidence.", "A non-collinear magnetic order, of which none was calculated, is likely to be lower."]}, "run_times": {"this_property": ["r²SCAN single point with independent-particle optics (9 atoms, 768 k-points, 92 empty bands, spin-polarised): 10 min on 16 vCPUs (AMD EPYC)."]}}